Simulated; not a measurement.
{"formula": "La3Cu4Al4", "space_group": "I-43m", "property": "Bader charges", "method": {"name": "r²SCAN, with Bader's analysis of the density", "program": "our DFT code", "known_error": "In our tests on over 100 crystals, our DFT code's and VASP's mean charges of an element differed by 0.01 e in the median, and by about 0.3 e at most, in perchlorates, where our DFT code's match a calculation with all the electrons."}, "notes": ["A Bader charge is not an oxidation state: in a salt it's usually smaller, and in an alloy it also counts how the atoms share the space.", "Our own script averages the atoms' charges, and gives any maximum of the density on a bond between two like atoms of a non-metal or metalloid to those atoms.", "Electrons between the atoms, as in an electride, count as an atom's unless the density has a maximum there."], "structure": {"cell": {"a": 7.695}, "sites": [["La", "6b", 0, 0.5, 0.5], ["Cu", "8c", 0.185, 0.185, 0.185], ["Al", "8c", 0.366, 0.366, 0.366]], "relaxed_in": "r²SCAN", "starting_structure": "a calculated one from the Alexandria database"}, "values": {"mean_charges_e": {"La": 1.33, "Cu": -1.95, "Al": 0.96}, "mean_basin_volumes_Å3": {"La": 24.5, "Cu": 26.0, "Al": 12.5}}, "ground_state": {"method": "r²SCAN", "program": "our DFT code", "energy_above_hull_meV_per_atom": 56, "magnetic_order": "none"}, "run_times": {"this_property": ["Our DFT code, r²SCAN single point with Bader charges (11 atoms, 8×8×8 k-mesh): 28 s on 4 vCPUs (AMD EPYC)."]}}